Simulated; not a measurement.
{"formula": "NaTlUF6", "space_group": "P-31c", "property": "effective masses", "method": {"name": "r²SCAN+U without spin–orbit coupling or phonons, as the bare bands' conductivity masses, averaged over each edge's carriers at 300 K", "program": "The DFT code and BoltzTraP2 26.3.1"}, "notes": ["A carrier's mass is the harmonic mean over directions.", "The distance to the next band is the least at one k-point, among the states within 0.1 eV of the edge.", "A density-of-states mass is that of one band with both spins which would hold as many carriers.", "The moments are held in their order, which a real crystal may have lost at 300 K. Another order, even of nearly the same energy, can halve or double a heavy mass.", "Values are capped at 50 mₑ. A heavier mass is only rough, and the interpolation's noise can make it far too light.", "These masses can depend strongly on the U, and with the same U two codes differed by a quarter in one of our tests. Real carriers in such a crystal may hop as small polarons, which are left out.", "In reality an actinide's 5f bands are much changed by spin–orbit coupling and by correlation, which are left out, so the figures for any edge that is made of them are only a rough guide.", "Coordinates of k are in the reciprocal axes of the conventional cell.", "The remaining notes are on the crystal's structure and ground state.", "The ground state's moments on uranium are the spins alone, without the orbital moments that spin–orbit coupling brings. The real moments on uranium, and their order, may be quite different, or they may vanish.", "In our tests on UO₂, CeO₂ and CeF₃, the gap in r²SCAN+U was about 1 to 3 eV too narrow (against the measured gaps in Chen and Kaltsoyannis, J. Phys. Chem. C 126, 11426, 2022; Lukens et al., Chemical Science, 2023; and Itoh et al., Journal of Luminescence, 2009).", "With spin–orbit coupling a gap in r²SCAN+U is usually too narrow, so it needn't be nearer the real one than the gap without.", "r²SCAN+U can choose the wrong magnetic order, or give one to a crystal that really has none."], "caution": "Some of these results are doubtful; see the notes after them.", "structure": {"cell": {"a": 6.056, "c": 11.445}, "sites": [["Na", "2c", "1/3", "2/3", 0.25], ["Tl", "2b", 0, 0, 0], ["U", "2d", "2/3", "1/3", 0.25], ["F", "12i", 0.0154, 0.3814, 0.6456]], "relaxed_in": "r²SCAN+U (U = 1 eV on uranium)", "starting_structure": "a calculated one from the Alexandria database"}, "values": {"electron_mass_mₑ": "over 50", "electron_masses_by_direction_mₑ": {"in the ab plane": "over 50", "along c": "over 50"}, "electron_density_of_states_mass_mₑ": 35, "effective_density_of_conduction_states_at_300_K_per_cm3": 5.3e+21, "conduction_bottom_at": "near k = (0.22, 0.22, 0.08)", "distance_to_the_next_conduction_band_of_its_spin_eV": 0.0, "distance_to_the_conduction_bottom_of_the_other_spin_eV": 0.59, "hole_mass_mₑ": "over 50", "hole_masses_by_direction_mₑ": {"in the ab plane": "over 50", "along c": "over 50"}, "hole_density_of_states_mass_mₑ": 25, "effective_density_of_valence_states_at_300_K_per_cm3": 3.2e+21, "valence_top_at": "Γ", "distance_to_the_next_valence_band_of_its_spin_eV": 0.0, "distance_to_the_valence_top_of_the_other_spin_eV": 2.61}, "ground_state": {"method": "r²SCAN+U", "program": "dft", "energy_above_hull_meV_per_atom": 99, "magnetic_order": "ferromagnetic", "kind_of_order_is_decided_in_this_method": false}, "notes_on_the_results": {"notes": ["The conduction band comes within 0.02 eV of its bottom at Γ too.", "Electrons, whose edge lies at a point near k = (0.22, 0.22, 0.08): 320 mₑ in the ab plane and 200 along c, with a harmonic mean of 270. Their band comes within 0.02 eV of that edge at Γ, where the gap counts as direct. Their density-of-states mass, that of one band with both spins which would hold as many carriers as all their valleys do, is 35.4 mₑ. At the edge's own wavevector, the next band of its spin lies 0.02 eV higher. Among the states within 0.1 eV of the edge, that vertical distance falls to zero. The other spin's edge lies about 0.59 eV higher.", "Holes, whose edge lies at Γ: 880 mₑ in the ab plane and 220 along c, with a harmonic mean of 440. Their density-of-states mass, that of one band with both spins which would hold as many carriers as all their valleys do, is 25.2 mₑ. At the edge's own wavevector, the next band of its spin lies 0.03 eV lower. Among the states within 0.1 eV of the edge, that vertical distance falls to zero. The other spin's edge lies about 2.61 eV lower.", "A check of the slopes at some points suggests that the interpolation makes the electrons about 14% too heavy.", "The remaining notes are on the crystal's structure and ground state.", "The magnetic order is undecided, since the lowest states are too close to rank with confidence."], "on_the_method": {"known_error": "We have no test on magnets or on bands as narrow as its electrons' and holes', whose masses depend strongly on the functional and the U, and whose real carriers often hop as small polarons."}}, "run_times": {"this_property": ["r²SCAN+U single point with band energies, 5 runs (18 atoms, 144 k-points, spin-polarised): from 11 s (bands at 2 k-points) to 2.9 min (bands at 320 k-points) on 16 vCPUs, summing to 7.0 min.", "BoltzTraP2, band interpolation and Boltzmann transport (18 atoms, 12 bands, 28 irreducible k-points): 4 s on 4 vCPUs (AMD EPYC).", "Together these used 1.9 vCPU-hours."]}}